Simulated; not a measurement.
{"film": "amorphous InGaZnO₄", "defect": "one N in place of an O", "series": "N atoms in place of O in amorphous InGaZnO₄, from site to site", "method": "Plane-wave PAW DFT in our DFT code, at the one k-point (¼, ¼, ¼) and at the film's own fixed lattice. r²SCAN found the structures, with the middle of a smooth cutoff at 330 eV in the searches and then at 540 eV. HSE06, DD-PBE0 and HISS are single points at those structures, at 510 eV. DD-PBE0 has 1/ε∞ = 0.276 of exact exchange, by the film's calculated ε∞, and HISS is a double range-separated hybrid. An even number of electrons was relaxed without spin, and then tested for a lower magnetic state in r²SCAN, but not in the hybrids. \"HSE06, relaxed\" is no single point, but has each structure converged again in HSE06. At each charge DFT relaxed starting structures about the site. Where a first round of those gave a form of the wanted sort, with an even number of electrons, a learned potential proposed more. The lowest form of that sort was taken, which needn't be the lowest in the cell. Where hops were searched, it then settled, step by step, into any lower minimum that it reaches with its charge kept, either over less than 0.2 eV or, if that minimum is no hop away, by a way no higher than its lowest hop. The film wasn't annealed about it. At −1 it's the ion N³⁻ at the chosen O's site, or within 2.5 Å of it. At 0 that N has one hole, and at +1 it's bonded to a neighbouring O, wherever the two then lie. A lone N with two holes, or one that is bonded to several O, wasn't searched. A single hole counts as trapped if two atoms have at least 0.45 of its spin in r²SCAN, by Hirshfeld's moments. r²SCAN tends to spread a hole, and to distort the film too little about it. It may find none where a hybrid would, and the hybrids' single points may bind one too weakly. That, or a missed form, would make the correlation energy U too low. A formation energy has the Fermi level at the same method's conduction edge, counts N from ½N₂ and O from ½O₂ at rest, and has Kumagai and Oba's correction for a charge's images. A level (q/q′) is the Fermi level at which those charges' lowest forms tie. Unless they say otherwise, levels are counted from the same method's conduction edge in the perfect cell, with its atoms at rest, so a positive one is in the band. The valence edge is that cell's highest filled level, and a level under it means that the holes would rather be in the band. Two charges' forms may lie at different places, and what is calculated from both then includes the energy of that move. The edges are from a 2×2×2 mesh through Γ. Electrons that spread over more than a quarter of the atoms are the band's, and give no value. Atoms' charges and spins, lengths and harmonic wavenumbers are r²SCAN's, the last with all but the defect's own atoms held. A free energy adds the ideal gases, those atoms' modes and an O₂'s spin states, less the chosen O's three modes for each O of the film that those atoms include or replace, and no other change in the film's vibrations or edges. To see whether the glass itself had relaxed, each of r²SCAN's forms was undone and relaxed, which can miss a gain. A form one hop away wasn't, and may include one. It's the end of a hop that was recorded, and others may end lower. In, Ga and Zn count as bonded to O, F or N within 2.65, 2.35 and 2.5 Å, and to Cl within 0.35 more. Two anions are bonded within 2.1 Å, or 2.3 with Cl. A metal's count of O leaves out an added O₂. Its bond to O is broken or made if it passes that length by 0.15 Å on both sides. Coordinates are in Å from the middle of the defect's anions, or from the O that has most of a lone hole, as are a form's distances to the chosen site and to other forms. The film's change leaves out any atom that is added or taken out, with its bonds.", "film's_making": "The film is modelled by 8 cubic, periodic and stoichiometric cells of 168 atoms, with no surface and no hydrogen of their own. A learned potential cooled each from a melt, at 10 K/ps from 1,900 to 700 K, at no pressure. r²SCAN relaxed the cells to zero pressure, though a cube keeps a shear stress of about 1 GPa, and aged them: it put a vacancy (neutral, and +2) or a proton at each O, or a hydride beside each metal atom, relaxed, undid that and relaxed again, and kept any form that was over 0.04 eV lower with no O–O or metal–metal bond. A wider search can still find lower ones. A sputtered or ALD film isn't made so, and its structure may differ.", "known_errors": "At 30 sites of ten such defects in three compositions, r²SCAN's search was repeated with up to twice the starts and other random shakes. Of their 55 forms, 51 kept their energy within 0.05 eV. The other four differed by 0.3 to 0.5 eV (20 to 35% of r²SCAN's mean gap), two each way, so a search can miss a lower form. In cells four times as large, relaxed again in r²SCAN at the lower cutoff and with no new search, 55 formation energies moved by 0.13 eV, and 39 levels by 0.12 (root mean squares; both about 9% of that gap). Those of charged added O, of two holes and of two trapped electrons moved by up to 0.5. At the same structures, 16 r²SCAN levels differed in VASP by 0.04 eV, and 47 formation energies by 0.08 (root mean squares; 3 and 6% of that gap). From each method's conduction edge, 27 two-electron levels of added O, and of N, F or Cl in an O's place, lay on average 0.60 eV higher in r²SCAN than in the RPA with G₀W₀'s edge, and 0.42 higher in HSE06 (20 and 14% of G₀W₀'s gap). DD-PBE0's and HISS's differed from the RPA's by 2 and 4% of it (root mean squares).", "lab_check": "No energy or level of this defect in an amorphous film was compared with a measurement, so those and their trends with composition are unchecked. In crystals, the enthalpies of making Zn₃N₂, GaN and InN from their metals' oxides and N₂, with O₂ given off, were compared with measured ones, at 298 K and with r²SCAN's harmonic modes. HSE06's were 8% too low (0.39 eV for each N; a root mean square), which misses our bar of 0.2 eV, DD-PBE0's 8%, r²SCAN's 6% and HISS's 3%. HSE06's changes between metals were off by 22% of the measured changes, within our bar of 50%. In crystalline ZnO, the (0/−1) level's depth under the conduction edge was compared with a measured optical threshold. HSE06's was 45% too shallow (0.95 eV), which misses our bar of 0.3 eV, r²SCAN's 72%, DD-PBE0's 30% and HISS's 27%, though a threshold can overstate a level's depth. There HSE06 puts most of the neutral form's hole on N, as is observed. The level's change between oxides is unchecked. HSE06's gap of amorphous InGaZnO₄ is 21% under measured ones, and DD-PBE0's and HISS's are 8 to 9% over.", "cell": {"atoms": "In24 Ga24 Zn24 O96", "side_Å": 12.93, "film's_density_g/cm³": 5.84}, "site": "cell 1, site 97 (InGa2Zn), an O that was chosen at random, apart from its cell's others, though its defect then led to a lower form of the cell", "that_O_in_the_perfect_film": {"its_metals_(and_how_many_O_each_has)": "Ga at 1.92 Å (4 O), Zn at 2.00 Å (4 O), Ga at 2.11 Å (6 O), In at 2.25 Å (6 O)", "Bader_charge_e": -1.32, "electron's_potential_energy_over_the_mean_at_O_eV": -0.17, "atoms_within_3.5_Å_of_it_xyz": "O 0.00 0.00 0.00; Ga 0.29 -1.33 1.36; Zn -0.83 1.66 0.73; Ga 1.83 -0.42 -0.96; In -1.31 -0.82 -1.62; O 1.70 -2.04 0.28; O 0.75 -1.44 -2.18; O 2.64 0.70 0.34; O -2.08 0.73 1.91; O -1.02 -2.68 -0.63; Ga 1.90 1.07 1.99; O 1.09 -0.39 2.75; O 0.92 2.53 1.46; O -3.22 -0.36 -0.80; O -1.32 0.79 -2.97; O -0.90 -2.34 2.26; O -1.86 2.92 -0.29; O 2.43 0.73 -2.39"}, "cell's_gap_eV": {"r²SCAN": 1.3, "HSE06": 2.42, "DD-PBE0": 3.36, "HISS": 3.31, "HSE06, relaxed": 2.46}, "calculated_static_permittivity_in_the_correction": 13.1, "charges": [{"charge": "+1", "starting_structures": "34, of which 1 shared their charge with a band, or had no bond to hold it", "it_is": "N bonded to an O", "bonds": ["O–N at 1.501 Å"], "its_anions": [{"atom": "O", "its_metals_(and_how_many_O_each_has)": "Ga at 1.88 Å (5 O), Ga at 1.93 Å (4 O)", "Bader_charge_e": -0.92}, {"atom": "N", "its_metals_(and_how_many_O_each_has)": "Ga at 1.93 Å (3 O), Zn at 1.95 Å (3 O), In at 2.27 Å (5 O)", "Bader_charge_e": -0.89}], "from_the_chosen_site_Å": 0.68, "film's_change": {"furthest_move": "O by 1.39 Å", "move_over_0.5_Å": "6 O and 1 Ga", "bonds_broken": "2 In–O and 2 Ga–O", "bonds_made": "1 Ga–O and 2 Zn–O"}, "atoms_within_3.5_Å_xyz": "O 0.74 0.09 -0.02; N -0.74 -0.09 0.02; Ga 1.13 0.72 1.76; Zn -1.43 1.68 0.45; Ga 1.51 -0.97 -1.38; Ga -1.26 -0.86 1.71; O 0.38 2.34 1.30; In -1.84 -0.99 -1.76; O 0.17 -0.45 2.78; O 0.10 -1.61 -2.45; O 1.44 -2.54 -0.32; O -2.68 0.45 1.82; O 1.95 0.41 -2.63; O 0.40 3.07 -1.49", "its_own_atoms'_wavenumbers_cm⁻¹": [847, 676, 600, 548, 342, 288], "formation_energy_eV": {"r²SCAN": 5.51, "HSE06": 5.53, "DD-PBE0": 5.93, "HISS": 5.92, "HSE06, relaxed": 5.55}, "of_which_the_images'_correction_in_r²SCAN_eV": 0.08, "to_add_for_a_free_energy_eV": {"against": "1 bar of N₂ and 0.2 bar of O₂"}}, {"charge": "0", "starting_structures": "15, of which 2 shared their charge with a band, or had no bond to hold it", "its_anions": [{"atom": "N", "its_metals_(and_how_many_O_each_has)": "Ga at 1.92 Å (3 O), Zn at 1.94 Å (3 O), In at 2.20 Å (5 O)", "Bader_charge_e": -1.19, "spin": 0.74}], "atoms_with_at_least_0.1_of_the_hole's_spin": [{"atom": "N", "its_metals_(and_how_many_O_each_has)": "Ga at 1.92 Å (3 O), Zn at 1.94 Å (3 O), In at 2.20 Å (5 O)", "Bader_charge_e": -1.19, "spin": 0.74, "is_the_defect's_own_atom": true}], "from_the_chosen_site_Å": 0.3, "film's_change": {"furthest_move": "Ga by 0.34 Å"}, "atoms_within_3.5_Å_xyz": "N 0.00 0.00 0.00; Ga 0.60 -1.34 1.23; Zn -0.62 1.74 0.58; In -1.07 -0.79 -1.75; O -1.89 0.80 1.76; Ga 2.35 -0.56 -1.28; O 1.97 -2.08 0.10; O 1.03 -1.39 -2.32; O 2.84 0.65 0.08; Ga 2.12 1.06 1.76; O 1.45 -0.43 2.62; O -0.85 -2.78 -0.94; O 1.19 2.57 1.30; O -3.03 -0.33 -0.98; O -0.57 -2.41 2.10; Ga -3.29 -0.08 0.91; O -1.64 2.99 -0.44; O -1.10 0.78 -3.17", "formation_energy_eV": {"r²SCAN": 4.81, "HSE06": 4.89, "DD-PBE0": 4.89, "HISS": 4.94, "HSE06, relaxed": 4.88}}, {"charge": "−1", "starting_structures": "25", "it_is": "a nitride ion", "its_anions": [{"atom": "N", "its_metals_(and_how_many_O_each_has)": "Ga at 1.89 Å (3 O), Zn at 1.90 Å (3 O), Ga at 1.91 Å (4 O), In at 2.20 Å (5 O)", "Bader_charge_e": -1.61}], "from_the_chosen_site_Å": 0.16, "film's_change": {"furthest_move": "Ga by 1.12 Å", "move_over_0.5_Å": "1 Ga, 1 Zn and 2 O", "bonds_broken": "2 Ga–O and 2 Zn–O", "bonds_made": "1 Ga–O and 3 Zn–O"}, "atoms_within_3.5_Å_xyz": "N 0.00 0.00 0.00; Ga -0.36 -0.70 1.72; Zn -0.58 1.75 0.47; Ga 1.64 -0.47 -0.85; In -1.25 -0.84 -1.61; O -1.87 0.57 1.94; O 0.68 -1.49 -2.25; O 1.93 -2.17 -0.04; O 2.86 0.41 0.38; Ga 2.08 0.95 1.97; O 1.03 -0.26 2.87; O 1.18 2.48 1.45; O -1.15 -2.87 -0.73; O -3.11 -0.29 -0.81; O -1.23 0.77 -3.02; O -0.91 -2.30 2.33; O 2.54 0.56 -2.28; O -1.73 3.02 -0.26", "its_own_atoms'_wavenumbers_cm⁻¹": [752, 592, 505], "highest_filled_Kohn–Sham_level,_where_it's_over_the_valence_edge_and_lies_at_the_defect,_from_the_conduction_edge_eV": {"HSE06": -2.03, "DD-PBE0": -2.95, "HISS": -2.86, "HSE06, relaxed": -2.08}, "formation_energy_eV": {"r²SCAN": 3.91, "HSE06": 3.58, "DD-PBE0": 3.15, "HISS": 3.1, "HSE06, relaxed": 3.55}, "of_which_the_images'_correction_in_r²SCAN_eV": 0.09, "to_add_for_a_free_energy_eV": {"against": "1 bar of N₂ and 0.2 bar of O₂"}}], "between_the_charges'_forms_in_r²SCAN_Å": {"+1 and 0": 0.9, "+1 and −1": 0.8, "0 and −1": 0.2}, "levels_from_the_conduction_edge_eV": {"(+1/−1)": {"r²SCAN": -0.8, "HSE06": -0.98, "DD-PBE0": -1.39, "HISS": -1.41, "HSE06, relaxed": -1.0}, "(+1/0)": {"r²SCAN": -0.7, "HSE06": -0.64, "DD-PBE0": -1.03, "HISS": -0.98, "HSE06, relaxed": -0.67}, "(0/−1)": {"r²SCAN": -0.9, "HSE06": -1.31, "DD-PBE0": -1.74, "HISS": -1.84, "HSE06, relaxed": -1.33}}, "those_levels_over_the_valence_edge_eV": {"(+1/−1)": {"r²SCAN": 0.5, "HSE06": 1.44, "DD-PBE0": 1.98, "HISS": 1.9, "HSE06, relaxed": 1.46}, "(+1/0)": {"r²SCAN": 0.6, "HSE06": 1.78, "DD-PBE0": 2.33, "HISS": 2.33, "HSE06, relaxed": 1.79}, "(0/−1)": {"r²SCAN": 0.4, "HSE06": 1.11, "DD-PBE0": 1.62, "HISS": 1.47, "HSE06, relaxed": 1.13}}, "correlation_energy_U,_the_second_electron's_level_less_the_first's_eV": {"r²SCAN": -0.19, "HSE06": -0.66, "DD-PBE0": -0.71, "HISS": -0.86, "HSE06, relaxed": -0.67}, "stablest_of_these_charges_at_the_conduction_edge,_before_any_hop": {"r²SCAN": "−1", "HSE06": "−1", "DD-PBE0": "−1", "HISS": "−1", "HSE06, relaxed": "−1"}, "those_methods_agree_on_it": true, "formation_energy_of_this_site's_bare_vacancy,_before_any_settling_elsewhere,_by_charge_eV": {"+2": {"r²SCAN": 3.6, "HSE06": 3.84, "DD-PBE0": 4.69, "HISS": 4.94, "HSE06, relaxed": 3.87}, "0": {"r²SCAN": 4.4, "HSE06": 4.2, "DD-PBE0": 4.28, "HISS": 4.66, "HSE06, relaxed": 4.18}}, "energy_of_filling_it_from_½N₂,_with_electrons_at_the_conduction_edge_eV": {"from charge 0 to −1": {"r²SCAN": -0.49, "HSE06": -0.62, "DD-PBE0": -1.12, "HISS": -1.57, "HSE06, relaxed": -0.63}, "from charge +2 to −1": {"r²SCAN": 0.32, "HSE06": -0.26, "DD-PBE0": -1.54, "HISS": -1.84, "HSE06, relaxed": -0.32}}, "repeats": [{"method": "r²SCAN in VASP 6.6.1, with its usual PAW potentials (In_d, Ga_d, Zn, O and N), at 600 eV and at the same k-point and structures. Where a filled level lies within 0.5 eV of the conduction edge, the lower of a singlet and a triplet is taken. A charged cell's PBEsol start warns of BRMIX, as it begins from neutral atoms. The gases, the alignment, the gap and the edge are VASP's own, the last two from a run at Γ alone.", "cell's_gap_eV": 1.26, "formation_energy_by_charge_eV": {"+1": 5.6, "−1": 4.01}, "level_(+1/−1)_from_the_conduction_edge_eV": -0.79}], "notes": ["Adding this defect and undoing it lowered the cell by 0.18 eV in r²SCAN, so the search began again from the lower cell, in which the chosen O may have moved, and all values are counted from that.", "At charge +1, a lower form was kept from the search before that. Its film's change may include the difference between the two cells.", "At charge −1, a lower form was kept from the search before that. Its film's change may include the difference between the two cells.", "At charge −1, the film doesn't go back once the defect is undone, but in r²SCAN stays 0.18 eV over where it began."], "note_on_the_runs": "A run of rough relaxations has up to four, with the time of all and the steps of the longest.", "run_times": ["rough r²SCAN relaxations of a search, in our DFT code, 70 runs (168 atoms): 51 to 1,992 s each on 4 vCPUs (AMD EPYC, Intel Xeon).", "relaxations with a learned potential, and not DFT, 4 runs (168 atoms): 3 to 7 s each on one shared H100.", "r²SCAN relaxation and single point, in our DFT code, 7 runs (168 atoms): 164 to 620 s each on 8 vCPUs (AMD EPYC, Intel Xeon).", "single points in HSE06, DD-PBE0, HISS, with the search for lower states, in our DFT code, 4 runs (168 atoms): 40 to 125 s each on one H100.", "HSE06 relaxation and single point, in our DFT code, 4 runs (168 atoms): 22 to 46 s each on one H100.", "r²SCAN force constants by finite differences, in our DFT code, 3 runs (168 atoms): 172 to 447 s each on 8 vCPUs (AMD EPYC, Intel Xeon).", "the molecule N₂ in each method, with its modes, in our DFT code (2 atoms): 578 s on 8 vCPUs (Intel Xeon).", "the molecule O₂ in each method, in our DFT code (2 atoms): 231 s on 8 vCPUs (AMD EPYC).", "single points in r²SCAN, HSE06, DD-PBE0, HISS, with the search for lower states, in our DFT code (168 atoms): 139 s on one H100.", "single points in HSE06, with the search for lower states, in our DFT code (168 atoms): 39 s on one H100."]}